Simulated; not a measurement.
{"formula": "Rb2BaTlAs2", "space_group": "Pmc2_1", "property": "electric field gradients and quadrupole couplings", "method": {"name": "r²SCAN+rVV10", "program": "dft", "known_error": "In our tests on 74 crystals, 83 quadrupole couplings of various elements lay typically 10% from the measured ones, and within 25% four times in five, though small ones can be far off."}, "notes": ["The gradients are for atoms at rest. Vzz is the tensor's principal value of largest size. A coupling is the size of eQVzz/h, for the isotope's tabulated quadrupole moment Q (Stone, IAEA, INDC(NDS)-0833, 2021). A site's number counts its element's sites in the structure's order.", "Spin–orbit coupling is left out, which can move the gradients at and beside Tl. In our tests it moved some heavy elements' by next to nothing, and Bi's in Bi₂Se₃ by over half.", "We haven't compared a gradient at Tl with measurement, so the known error doesn't cover it."], "caution": "Some of these results are doubtful; see the notes after them.", "values": {"sites": {"Rb1": {"Vzz_1e21_V_per_m2": -3.18, "asymmetry": 0.86, "isotope": "87Rb", "quadrupole_coupling_size_MHz": 10.3, "highest_NQR_line_MHz": 5.73}, "Rb2": {"Vzz_1e21_V_per_m2": 4.2, "asymmetry": 0.81, "isotope": "87Rb", "quadrupole_coupling_size_MHz": 13.6, "highest_NQR_line_MHz": 7.49}, "Ba": {"Vzz_1e21_V_per_m2": 10.7, "asymmetry": 0.06, "isotope": "137Ba", "quadrupole_coupling_size_MHz": 61.0, "highest_NQR_line_MHz": 30.5}, "Tl": {"Vzz_1e21_V_per_m2": 14.8, "asymmetry": 0.4}, "As1": {"Vzz_1e21_V_per_m2": -16.8, "asymmetry": 0.9, "Vzz_axis": "at 84° to its shortest bond (to Tl)", "isotope": "75As", "quadrupole_coupling_size_MHz": 126, "highest_NQR_line_MHz": 71.0}, "As2": {"Vzz_1e21_V_per_m2": 22.3, "asymmetry": 0.45, "Vzz_axis": "at 17° to its shortest bond (to Tl)", "isotope": "75As", "quadrupole_coupling_size_MHz": 167, "highest_NQR_line_MHz": 86.6}}}, "structure": {"cell": {"a": 4.812, "b": 9.661, "c": 8.795}, "sites": [["Rb", "2a", 0, 0.1742, 0], ["Rb", "2b", 0.5, 0.0804, 0.3235], ["Ba", "2a", 0, 0.4502, 0.3836], ["Tl", "2b", 0.5, 0.3161, 0.7112], ["As", "2a", 0, 0.1735, 0.6072], ["As", "2b", 0.5, 0.4096, 0.101]], "relaxed_in": "r²SCAN+rVV10", "starting_structure": "a calculated one from the Alexandria database"}, "ground_state": {"method": "r²SCAN+rVV10", "program": "dft", "energy_above_hull_meV_per_atom": 8, "magnetic_order": "none"}, "notes_on_the_results": {"notes": ["By Löwdin's projections, As1's p orbital along the axis of Vzz holds 1.57 electrons, and the two across it 1.27 each on average; As2's p orbital along the axis of Vzz holds 1.11 electrons, and the two across it 1.45 each on average. These counts move charge from anions to cations, so they compare only between sites with like neighbours, and to about 0.03 electron. In our tests such counts followed large changes of a gradient, but not always those of about 10%.", "At Rb1, Rb2, Ba and Tl, a coarser mesh of k-points may change the gradient by up to a quarter, or by 0.04 × 10²¹ V/m² where it is small.", "Where the asymmetry is near 1, Vzz's sign and axis say little."]}, "run_times": {"this_property": ["r²SCAN+rVV10 single point with electric field gradients, 2 runs (12 atoms): 16 s (224 k-points) and 64 s (500 k-points) on 16 vCPUs (Intel Xeon).", "r²SCAN+rVV10 single point (12 atoms, 224 k-points): 39 s on 16 vCPUs (Intel Xeon).", "Together these used 32 vCPU-minutes."]}}